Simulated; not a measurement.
{"formula": "Y4PtAu3", "space_group": "Pmm2", "property": "relaxed structure and formation energy", "method": {"name": "r²SCAN", "program": "our DFT code", "known_error": "On alloys and other crystals with few anions or none in our tests, it missed measured formation enthalpies by 0.05 eV per atom and volumes by 1.5% on average. Its competing phases and elements may have used any of our builds. Put on one zero, their energies agreed within 0.13 meV per atom in nine of ten, but about one magnetic run in fifty ended in another state."}, "notes": ["A learned potential took the relaxation's first steps, and DFT finished it. No distortion of lower symmetry was looked for, except any that an order of spins or orbitals brings, so the crystal may be unstable against one.", "The values with spin–orbit coupling rest on a further run, with no atom moved. All the others leave it out. In our tests on six compounds, our DFT code and VASP differed by 0.01 eV per atom on average in the coupling's effect on the formation energy.", "The hull is built from a list of measured and predicted phases of these elements, in the same method. Most of those were relaxed by a learned potential and then loosely by DFT, which in a few left the potential's cell as it was.", "In our tests the cohesive energies of 22 transition metals missed by 0.4 eV per atom on average, and a compound carries its elements' errors in proportion.", "The states at the Fermi level are averaged over about 0.1 eV.", "A label such as Y1 counts that element's sites, in the structure's order.", "The formation energy is relative to hcp Y (ferromagnetic in r²SCAN, unlike the real metal; the moments lower that metal by about 40 meV per Y atom), fcc Pt and fcc Au.", "Our list of phases has no other structure of this formula, so none was compared."], "values": {"formation_energy_eV_per_atom": -1.057, "energy_above_hull_meV_per_atom": 1, "cohesive_energy_eV_per_atom": 5.11, "band_gap_eV": 0.0, "states_at_fermi_level_per_eV_per_atom": 0.65, "unenhanced_sommerfeld_coefficient_mJ_per_K2_per_mol_of_atoms": 1.53, "density_g_per_cm3": 10.13, "volume_Å3_per_atom": 23.38, "magnetic_order": "none", "formation_energy_with_spin_orbit_eV_per_atom": -1.081, "band_gap_with_spin_orbit_eV": 0.0, "states_at_fermi_level_with_spin_orbit_per_eV_per_atom": 0.61, "dimensions_of_bonding": 3, "is_polar": true, "nearest_neighbours_Å": {"Y–Pt": 2.88, "Y–Au": 2.96}, "neighbours": {"Y1": "1 Pt at 2.88 Å and 6 Au (4 at 3.04 and 2 at 3.15 Å)", "Y2": "7 Au (1 at 2.96, 4 at 3.03 and 2 at 3.09 Å)", "Y3": "2 Pt at 3.00 Å, 5 Au (4 at 3.01 and 1 at 3.04 Å) and 4 Y (2 at 3.69 and 2 at 3.76 Å)", "Y4": "3 Au (1 at 2.98 and 2 at 3.05 Å), 4 Pt at 3.02 Å and 8 Y (2 at 3.69, 2 at 3.76 and 4 at 3.79 Å)", "Pt": "7 Y (1 at 2.88, 2 at 3.00 and 4 at 3.02 Å) and 2 Au at 2.97 Å", "Au1": "7 Y (1 at 2.96, 4 at 3.01 and 2 at 3.05 Å) and 2 Pt at 2.97 Å", "Au2 and Au3": "2 Au at 2.99 Å and 7 Y at 2.98 to 3.15 Å"}, "shortest_distances_of_other_pairs_Å": {"Pt–Pt": 3.76}, "lowest_mixture_of_other_formulas": [{"formula": "YAu", "space_group": "Cmcm", "share_of_atoms": 0.5, "formation_energy_eV_per_atom": -0.957, "structure_is_from": "the Materials Project"}, {"formula": "Y2PtAu", "space_group": "P2_1/m", "share_of_atoms": 0.5, "formation_energy_eV_per_atom": -1.16, "structure_is_from": "Alexandria"}], "energy_above_that_mixture_meV_per_atom": 1}, "structure": {"cell": {"a": 3.757, "b": 4.612, "c": 10.795}, "sites": [["Y", "1a", 0, 0, 0], ["Y", "1b", 0, 0.5, 0.2855], ["Y", "1c", 0.5, 0, 0.5159], ["Y", "1d", 0.5, 0.5, 0.7824], ["Pt", "1a", 0, 0, 0.7331], ["Au", "1b", 0, 0.5, 0.5594], ["Au", "1c", 0.5, 0, 0.2342], ["Au", "1d", 0.5, 0.5, 0.0586]], "relaxed_in": "r²SCAN", "before_relaxation": {"source": "a calculated one from the Alexandria database", "space_group": "Pmm2", "cell": {"a": 3.764, "b": 4.665, "c": 10.834}, "sites": [["Y", "1a", 0, 0, 0], ["Y", "1b", 0, 0.5, 0.2867], ["Y", "1c", 0.5, 0, 0.5165], ["Y", "1d", 0.5, 0.5, 0.7837], ["Pt", "1a", 0, 0, 0.7339], ["Au", "1b", 0, 0.5, 0.5602], ["Au", "1c", 0.5, 0, 0.2352], ["Au", "1d", 0.5, 0.5, 0.0593]]}}, "notes_on_the_results": {"notes": ["The relaxed crystal is itself among the listed phases, one from Alexandria.", "No lower state came from starting with parallel or opposed spins."]}, "run_times": {"relaxation_and_ground_state": ["The learned potential PET-MAD, first guess at the structure, which DFT may not use (8 atoms): 10 s on 4 vCPUs (AMD EPYC).", "Our DFT code, r²SCAN single point, 13 runs (8 atoms): from 14 s (168 k-points, light settings) to 36 s (480 k-points) on 4 vCPUs (AMD EPYC), summing to 5.8 min.", "Our DFT code, r²SCAN relaxation (8 atoms, 210 k-points, 4 steps): 12 s on 16 vCPUs (AMD EPYC).", "Our DFT code, r²SCAN single point with band energies (8 atoms, 252 k-points, bands at 224 k-points): 17 s on 16 vCPUs (AMD EPYC).", "Our DFT code, r²SCAN single point with density of states (8 atoms, 120 k-points, 960-point k-mesh for the density of states): 12 s on 16 vCPUs (AMD EPYC).", "Our DFT code, r²SCAN+SOC single point with density of states (8 atoms, 120 k-points, 960-point k-mesh for the density of states): 33 s on 16 vCPUs (AMD EPYC).", "Together these used 44 vCPU-minutes."]}}